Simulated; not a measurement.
{"formula": "CrCmS3", "space_group": "Pnma", "property": "band gap", "method": {"name": "HSE06, without phonons or spin–orbit coupling, but for the values that name the coupling", "program": "dft", "known_error": "We have no test on such magnets, and in our tests on four magnetic dioxides of actinides HSE06 missed the measured gap by 0.3 eV on average."}, "notes": ["HSE06 can open a false gap in a magnetic chalcogenide, pnictide or intermetallic compound of V, Cr, Fe, Co or Ni that is really a metal, or make a real gap far too wide: in one of our tests three times the measured one.", "That is with the moments along c, and is only an estimate, since a magnet's band edges may be other states in the two methods.", "The remaining notes are on the crystal's structure and ground state.", "Nearly all the compounds of Cm from which the hull is built are copies of like elements' compounds, so a missing competing phase is likelier than usual.", "r²SCAN can choose the wrong magnetic order, or give one to a crystal that really has none."], "values": {"band_gap_eV": 1.18, "gap_type": "direct", "valence_top_at": "Γ", "conduction_bottom_at": "Γ", "least_direct_gap_eV": 1.18, "band_gap_with_spin_orbit_eV": 1.16}, "structure": {"cell": {"a": 7.694, "b": 3.743, "c": 13.008}, "sites": [["Cr", "4c", 0.1555, 0.25, 0.0514], ["Cm", "4c", 0.408, 0.25, 0.8285], ["S", "4c", 0.0164, 0.25, 0.889], ["S", "4c", 0.1614, 0.25, 0.494], ["S", "4c", 0.3074, 0.25, 0.2106]], "relaxed_in": "r²SCAN", "starting_structure": "a guess, made by putting other elements into another crystal's structure, with its cell estimated from like compounds, by learned potentials and a fit to DFT's volumes"}, "ground_state": {"method": "r²SCAN", "program": "dft", "energy_above_hull_meV_per_atom": 0, "band_gap_eV": 0.79, "band_gap_with_spin_orbit_eV": 0.77, "magnetic_order": "antiferromagnetic"}, "notes_on_the_results": {"notes": ["The gap with spin–orbit coupling is HSE06's, less the 0.02 eV that the coupling takes from the gap in r²SCAN on this structure."]}, "run_times": {"this_property": ["HSE06 single point with band energies, 2 runs (20 atoms, 24 k-points, bands at 2 k-points, spin-polarised): 6.8 to 8.0 min each on 16 vCPUs (Intel Xeon).", "PBEsol+U single point, 6 runs (20 atoms, 8 k-points, spin-polarised): 25 to 32 s each on 4 vCPUs (Intel Xeon), summing to 2.8 min.", "PBEsol+U search for the lowest filling of the orbitals (20 atoms, 8 k-points, spin-polarised, light settings): 84 s on 4 vCPUs (Intel Xeon).", "Together these used 4.2 vCPU-hours."]}}